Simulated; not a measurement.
{"formula": "Ba8As4OF2", "space_group": "I4/mmm", "property": "electric field gradients and quadrupole couplings", "method": {"name": "r²SCAN+rVV10", "program": "dft", "known_error": "In our tests on 74 crystals, 83 quadrupole couplings of various elements lay typically 10% from the measured ones, and within 25% four times in five, though small ones can be far off."}, "notes": ["The gradients are for atoms at rest. Vzz is the tensor's principal value of largest size. A coupling is the size of eQVzz/h, for the isotope's tabulated quadrupole moment Q (Stone, IAEA, INDC(NDS)-0833, 2021). A site's number counts its element's sites in the structure's order."], "caution": "The crystal's structure or ground state is in some doubt; see the notes after the results.", "structure": {"cell": {"a": 5.076, "c": 36}, "sites": [["Ba", "4c", 0, 0.5, 0], ["Ba", "4d", 0, 0.5, 0.25], ["Ba", "4e", 0, 0, 0.0855], ["Ba", "4e", 0, 0, 0.3444], ["As", "4e", 0, 0, 0.1788], ["As", "4e", 0, 0, 0.4347], ["O", "2a", 0, 0, 0], ["F", "4e", 0, 0, 0.2729]], "relaxed_in": "r²SCAN+rVV10", "starting_structure": "a calculated one from the Open Quantum Materials Database"}, "values": {"sites": {"Ba1": {"Vzz_1e21_V_per_m2": -22.8, "asymmetry": 0.17, "isotope": "137Ba", "quadrupole_coupling_size_MHz": 130, "highest_NQR_line_MHz": 65.5}, "Ba2": {"Vzz_1e21_V_per_m2": -3.37, "asymmetry": 0.0, "isotope": "137Ba", "quadrupole_coupling_size_MHz": 19.2, "highest_NQR_line_MHz": 9.62}, "Ba3": {"Vzz_1e21_V_per_m2": -3.09, "asymmetry": 0.0, "isotope": "137Ba", "quadrupole_coupling_size_MHz": 17.7, "highest_NQR_line_MHz": 8.83}, "Ba4": {"Vzz_1e21_V_per_m2": -12.1, "asymmetry": 0.0, "isotope": "137Ba", "quadrupole_coupling_size_MHz": 68.8, "highest_NQR_line_MHz": 34.4}, "As1": {"Vzz_1e21_V_per_m2": -5.17, "asymmetry": 0.0, "Vzz_axis": "along c (along its bonds to Ba and F)", "isotope": "75As", "quadrupole_coupling_size_MHz": 38.9, "highest_NQR_line_MHz": 19.4}, "As2": {"Vzz_1e21_V_per_m2": -6.48, "asymmetry": 0.0, "Vzz_axis": "along c (towards a neighbouring Ba)", "isotope": "75As", "quadrupole_coupling_size_MHz": 48.7, "highest_NQR_line_MHz": 24.3}, "O": {"Vzz_1e21_V_per_m2": 6.15, "asymmetry": 0.0, "isotope": "17O", "quadrupole_coupling_size_MHz": 3.81, "highest_NQR_line_MHz": 1.14}, "F": {"Vzz_1e21_V_per_m2": -2.24, "asymmetry": 0.0}}}, "ground_state": {"method": "r²SCAN+rVV10", "program": "dft", "energy_above_hull_meV_per_atom": 30, "magnetic_order": "none"}, "notes_on_the_results": {"notes": ["By Löwdin's projections, As1's p orbital along the axis of Vzz holds 1.39 electrons, and the two across it 1.35 each on average; As2's p orbital along the axis of Vzz holds 1.39 electrons, and the two across it 1.34 each on average. These counts move charge from anions to cations, so they compare only between sites with like neighbours, and to about 0.03 electron. In our tests an imbalance of under 0.2 electron followed the gradient poorly.", "The remaining notes are on the crystal's structure and ground state.", "At its size, the gap in r²SCAN+rVV10 is typically 20 to 40% too narrow, by our tests, and can be under half the real one."]}, "run_times": {"this_property": ["r²SCAN+rVV10 single point with electric field gradients (15 atoms, 81 k-points): 30 s on 4 vCPUs (AMD EPYC).", "r²SCAN+rVV10 single point (15 atoms, 81 k-points): 34 s on 4 vCPUs (AMD EPYC).", "Together these used 4.3 vCPU-minutes."]}}